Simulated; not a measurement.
{"material": "amorphous C₈₉Si₁₁ at 3.146 g/cm³", "family": "covalent amorphous films", "design": {"base": "C", "second": "Si", "second_percent": 11, "third": null, "third_percent": 0, "fourth": null, "fourth_percent": 0, "packing": 100}, "nominal_atomic_percent": {"C": 89.0, "Si": 11.0}, "method": "One cell of this glass, which learned potentials quenched from the melt and DFT then relaxed. One cell's values scatter about the glass's. Springs hindered gas molecules from forming while it was hot, and where there is Si they also hinder any O from bonding to C or H. The density is an input. So fast a quench leaves far more dangling bonds than a real film has, and the composition may really crystallise or unmix. VASP then calculated the cells in r²SCAN+rVV10 at one k-point, without spin. A learned potential proposes how the ions follow a strain or a field, and directions in which it slides are pinned. That can leave one cell's modulus a fifth too high. The moduli are Voigt's averages, an upper bound. Neighbours are counted within 0.4 Å of the sum of their covalent radii but not across four-membered rings, and their means are over the atoms other than hydrogen. The mean bond length averages each kind of bond's median, and leaves out bonds to hydrogen. The formation energy is from the elements' crystals and molecules, with no correction. The electrons' responses are plain r²SCAN's. The spectrum is of independent electrons on a finer mesh, with the empty bands raised by HSE06's shift. The index is at 633 nm, from ε∞ in a finite field, with that spectrum's dispersion.", "check_against_measurements": {"summary": "Against measurements on deposited films, at their measured densities, this method's mean error, and its root-mean-square error in a change, were: Young's modulus 15% high and 31% (9 cases, and 4 with no value); index 31% high and 76% (10 cases, and 7 with no value); dielectric constant κ 4% low and 23% (13 cases, and 1 with no value). Over amorphous materials of all sorts, they were 1% high and 2% for 50 bond lengths, and 1% high and 13% for 53 coordination numbers. The index did no better than predicting no change. No formation energy or thermal conductivity was compared.", "properties": {"Young's modulus": {"bar": "missed, with an error in a change of 31%, against a bar of 22% and 143% for predicting no change", "least_change_taken_as_resolved": "37%"}, "dielectric constant κ": {"bar": "missed, with an error in a change of 23%, against a bar of 15% and 40% for predicting no change", "least_change_taken_as_resolved": "27%"}, "mean bond length": {"bar": "missed, with an error in a change of 2.7% among films, against a bar of 2% and 22% for predicting no change", "least_change_taken_as_resolved": "4%"}, "mean coordination number": {"bar": "missed, with an error in a change of 13% (15% among films), against a bar of 10% and 69% for predicting no change", "least_change_taken_as_resolved": "17%"}}, "failed": {"refractive index": "an error in a change of 76%, against a bar of 3.5% and 18% for predicting no change"}}, "atoms_in_the_cell": {"C": 89, "Si": 11}, "density_g_per_cm3": 3.146, "youngs_modulus_gpa": 592.25, "mean_coordination": 3.88, "mean_bond_length_angstrom": 1.632, "formation_energy_ev_per_atom": 0.561, "pressure_gpa": 2.595, "bulk_modulus_gpa": 298.244, "shear_modulus_gpa": 253.307, "electronic_dielectric_constant": 8.531, "hse06_gap_between_levels_at_gamma_ev": 1.368, "failures": ["It gave no ions' response. The learned potential, which proposes the ions' moves, kept sliding into other minima."], "structure_from_the_learned_potential": {"cubic_cell_side_angstrom": 8.993, "positions_angstrom": {"C": [[7.334, 0.878, 2.782], [7.228, 5.45, 2.435], [1.169, 4.401, 6.641], [1.886, 3.137, 4.279], [1.188, 3.498, 2.91], [6.489, 0.237, 1.684], [7.633, 7.182, 5.991], [2.0, 8.334, 3.276], [3.177, 3.935, 4.448], [5.768, 5.498, 2.767], [8.909, 1.68, 6.404], [1.38, 7.853, 6.294], [8.019, 6.05, 3.533], [3.152, 0.604, 8.916], [3.105, 5.428, 8.695], [4.424, 0.393, 0.346], [2.095, 2.31, 2.418], [2.303, 4.242, 0.004], [1.42, 2.323, 8.175], [1.392, 4.931, 2.353], [1.874, 3.626, 7.698], [2.845, 5.416, 2.52], [2.255, 6.188, 7.555], [3.27, 3.077, 0.552], [7.249, 0.329, 0.18], [0.47, 6.159, 2.922], [1.571, 1.349, 1.444], [8.204, 3.645, 4.366], [5.214, 1.167, 1.371], [0.877, 6.412, 0.51], [2.675, 7.581, 7.304], [2.348, 1.743, 3.75], [8.307, 8.805, 3.154], [0.101, 0.497, 4.226], [7.839, 4.117, 1.923], [3.226, 6.336, 1.018], [2.876, 6.224, 3.862], [0.085, 1.648, 1.086], [1.05, 1.165, 7.29], [7.823, 7.783, 7.276], [1.106, 6.665, 5.407], [4.538, 4.869, 8.307], [1.568, 0.523, 4.152], [5.429, 5.753, 0.122], [5.135, 4.336, 2.938], [8.991, 5.31, 7.04], [0.733, 6.398, 8.001], [3.436, 2.927, 2.06], [0.067, 8.386, 1.768], [8.332, 1.104, 5.182], [0.089, 2.724, 0.037], [8.666, 3.312, 2.946], [1.55, 8.59, 1.873], [2.268, 8.418, 8.576], [6.814, 5.789, 0.272], [5.858, 2.893, 5.845], [4.668, 6.684, 0.969], [6.813, 2.971, 1.755], [7.921, 5.175, 4.736], [8.737, 0.298, 0.517], [6.522, 7.661, 2.231], [6.825, 7.769, 5.04], [2.415, 1.823, 0.204], [4.592, 1.984, 2.569], [8.043, 2.033, 2.187], [7.37, 7.583, 3.594], [4.63, 3.232, 8.753], [5.79, 2.992, 2.92], [8.727, 4.193, 0.623], [0.795, 8.956, 8.282], [7.704, 4.466, 7.365], [2.102, 7.457, 0.813], [5.914, 2.439, 0.599], [6.638, 1.661, 8.531], [3.156, 5.3, 5.104], [0.341, 7.808, 7.465], [7.384, 6.568, 1.436], [5.228, 6.929, 2.371], [1.481, 6.892, 3.889], [2.023, 5.545, 6.107], [8.679, 6.09, 5.747], [4.237, 7.474, 6.968], [3.669, 4.19, 2.915], [6.899, 8.254, 8.17], [7.652, 4.844, 8.744], [3.884, 1.437, 3.917], [1.092, 4.906, 0.873], [4.118, 0.128, 4.641], [8.886, 6.908, 1.542]], "Si": [[5.129, 7.897, 8.522], [7.894, 2.608, 7.633], [0.554, 3.165, 5.476], [5.326, 8.709, 5.904], [6.874, 2.199, 4.399], [5.193, 1.857, 7.322], [4.12, 2.639, 5.313], [3.812, 7.746, 3.494], [4.58, 5.687, 6.44], [2.254, 0.388, 5.861], [6.503, 4.675, 5.934]]}}, "structure_relaxed_by_dft": {"cubic_cell_side_angstrom": 8.993, "positions_angstrom": {"C": [[7.357, 0.89, 2.761], [7.209, 5.477, 2.453], [1.114, 4.368, 6.684], [1.885, 3.14, 4.265], [1.181, 3.51, 2.908], [6.506, 0.25, 1.682], [7.639, 7.175, 5.99], [1.993, 8.324, 3.274], [3.17, 3.915, 4.444], [5.755, 5.509, 2.8], [8.951, 1.689, 6.405], [1.438, 7.838, 6.303], [8.016, 6.064, 3.546], [3.202, 0.527, 8.967], [3.074, 5.401, 8.7], [4.46, 0.323, 0.395], [2.099, 2.334, 2.396], [2.26, 4.217, 0.056], [1.696, 2.196, 8.009], [1.368, 4.941, 2.364], [1.684, 3.576, 7.831], [2.834, 5.406, 2.52], [2.245, 6.158, 7.578], [3.29, 3.068, 0.554], [7.262, 0.343, 0.171], [0.454, 6.173, 2.932], [1.587, 1.377, 1.409], [8.199, 3.649, 4.367], [5.245, 1.172, 1.371], [0.863, 6.423, 0.52], [2.685, 7.543, 7.317], [2.337, 1.744, 3.718], [8.324, 8.818, 3.138], [0.105, 0.508, 4.219], [7.806, 4.154, 1.942], [3.2, 6.299, 1.05], [2.864, 6.198, 3.872], [0.112, 1.689, 1.041], [1.099, 1.133, 7.258], [7.851, 7.797, 7.263], [1.119, 6.643, 5.422], [4.509, 4.874, 8.283], [1.567, 0.528, 4.129], [5.401, 5.784, 0.121], [5.126, 4.34, 2.946], [8.969, 5.316, 7.062], [0.721, 6.404, 8.007], [3.445, 2.926, 2.054], [0.071, 8.412, 1.765], [8.334, 1.093, 5.185], [8.933, 2.839, 0.092], [8.66, 3.332, 2.939], [1.553, 8.588, 1.874], [2.286, 8.385, 8.588], [6.805, 5.869, 0.264], [5.863, 2.905, 5.823], [4.646, 6.613, 1.03], [6.8, 2.988, 1.76], [7.915, 5.176, 4.742], [8.756, 0.325, 0.494], [6.51, 7.683, 2.24], [6.85, 7.802, 5.048], [2.488, 1.786, 0.192], [4.595, 1.971, 2.56], [8.04, 2.07, 2.169], [7.378, 7.603, 3.599], [4.638, 3.241, 8.744], [5.782, 2.983, 2.918], [8.668, 4.245, 0.651], [0.826, 8.953, 8.274], [7.661, 4.491, 7.368], [2.095, 7.443, 0.825], [5.914, 2.442, 0.602], [6.654, 1.661, 8.538], [3.142, 5.27, 5.118], [0.368, 7.816, 7.442], [7.367, 6.598, 1.454], [5.212, 6.938, 2.395], [1.477, 6.879, 3.9], [2.022, 5.5, 6.147], [8.691, 6.089, 5.75], [4.235, 7.462, 6.945], [3.668, 4.181, 2.921], [6.936, 8.271, 8.161], [7.629, 4.911, 8.741], [3.881, 1.417, 3.88], [1.067, 4.921, 0.896], [4.081, 0.102, 4.669], [8.88, 6.93, 1.557]], "Si": [[5.166, 7.873, 8.469], [7.89, 2.612, 7.602], [0.55, 3.154, 5.464], [5.338, 8.747, 5.909], [6.888, 2.199, 4.376], [5.257, 1.878, 7.288], [4.111, 2.587, 5.301], [3.8, 7.724, 3.515], [4.571, 5.689, 6.395], [2.33, 0.364, 5.778], [6.483, 4.687, 5.905]]}}, "run_times": ["melt and quenches on learned NEPs in LAMMPS, and an anneal on PET-MAD-S 1.6, 6 runs (100 atoms): 4,464 to 6,535 s each on 4 vCPUs (AMD EPYC, Intel Xeon).", "r²SCAN+rVV10 relaxation in VASP, 6 runs (100 atoms): 288 to 697 s each on 16 vCPUs (AMD EPYC, Intel Xeon).", "r²SCAN response to a field in VASP, with no result, 3 runs: 32 to 2,610 s each on 16 vCPUs (AMD EPYC).", "r²SCAN+rVV10 elastic constants in VASP, 6 runs (100 atoms): 400 to 1,058 s each on 16 vCPUs (AMD EPYC, Intel Xeon).", "HSE06 levels in VASP, 4 runs (100 atoms): 47 to 104 s each on 16 vCPUs (AMD EPYC).", "r²SCAN optical spectrum in VASP, 4 runs (100 atoms): 177 to 323 s each on 16 vCPUs (AMD EPYC).", "r²SCAN response to a field in VASP (100 atoms): 793 s on 16 vCPUs (AMD EPYC).", "a step, with no result: 270 s on 16 vCPUs (AMD EPYC)."]}